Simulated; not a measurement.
{"formula": "MnMoO4", "space_group": "P2/c", "property": "formation and cohesive energy", "units": {"formation energy": "eV per atom", "cohesive energy": "eV per atom"}, "notes": ["These energies are for 0 K, without zero-point motion, and without spin–orbit coupling unless their method names it.", "The starting structure is a calculated one from the Materials Project, with 12 atoms in the primitive cell.", "This is the dense wolframite form. The usual form is in C2/m, and is calculated apart.", "The ground states with a U are in r²SCAN+U (U = 1.7 eV on Mn and 2.7 eV on Mo) and PBE+U (U = 3.9 eV on Mn and 4.38 eV on Mo).", "Each ground state has the lowest of a few collinear magnetic orders, which needn't be the real crystal's.", "A method without structure_from relaxed the crystal itself. Its time sums all of its runs on this crystal, with any search of magnetic orders. A method with structure_from starts from that ground state, whose runs its time leaves out, and so does one with relaxed_again_from, which then relaxes the crystal by its own method. Runs on elements and free atoms, which many crystals share, are mostly left out too. Machines differ, so like runs' times can differ severalfold. K-points are counted before symmetry."], "caution": "Some of these results are doubtful; see the notes after them.", "calculated": {"the local density approximation": [{"method": "LDA", "program": "dft", "notes": ["The ground state's runs didn't search the filling of the open d or f shell, so a state of lower energy, perhaps with a gap, may have been missed.", "Its PAW files were made for PBE, and in tests two programs' LDA formation energies typically differed by 0.01 eV per atom, and by 0.02 in oxides."], "values": {"formation energy": -2.137}, "magnetic_order": "antiferromagnetic", "vCPU_hours": 2.9, "longest_run": "LDA single point with band energies (24 atoms, 441 k-points, bands at 484 k-points, spin-polarised): 2.2 min on 16 vCPUs (AMD EPYC)"}], "GGAs": [{"method": "BLYP", "program": "dft", "values": {"formation energy": -1.985}, "magnetic_order": "antiferromagnetic", "vCPU_hours": 1.0, "longest_run": "BLYP single point with band energies (24 atoms, 128 k-points, bands at 164 k-points, spin-polarised): 52 s on 16 vCPUs (AMD EPYC)"}, {"method": "PBE", "program": "dft", "values": {"formation energy": -1.838}, "magnetic_order": "antiferromagnetic", "vCPU_hours": 0.98, "longest_run": "PBE single point with band energies (24 atoms, 144 k-points, bands at 164 k-points, spin-polarised): 57 s on 16 vCPUs (AMD EPYC)"}, {"method": "PBEsol", "program": "dft", "values": {"formation energy": -1.868}, "magnetic_order": "antiferromagnetic", "vCPU_hours": 1.1, "longest_run": "PBEsol single point (24 atoms, 72 k-points, spin-polarised, light settings): 28 s on 4 vCPUs (Intel Xeon)"}, {"method": "revPBE", "program": "dft", "values": {"formation energy": -1.72}, "magnetic_order": "antiferromagnetic", "vCPU_hours": 0.98, "longest_run": "revPBE single point with band energies (24 atoms, 128 k-points, bands at 95 k-points, spin-polarised): 39 s on 16 vCPUs (AMD EPYC)"}, {"method": "RPBE", "program": "dft", "values": {"formation energy": -1.725}, "magnetic_order": "antiferromagnetic", "vCPU_hours": 0.83, "longest_run": "RPBE relaxation (24 atoms, 36 k-points, spin-polarised, 7 steps): 23 s on 16 vCPUs (AMD EPYC)"}], "GGAs with dispersion forces": [{"method": "PBE+D3", "program": "dft", "caution": "Some of these results are doubtful; see the notes after them.", "values": {"formation energy": -1.887}, "magnetic_order": "antiferromagnetic", "vCPU_hours": 0.92, "longest_run": "PBE+D3 single point with band energies (24 atoms, 144 k-points, bands at 164 k-points, spin-polarised): 34 s on 16 vCPUs (Intel Xeon)", "notes_on_the_results": {"notes": ["Its formation energy is from antiferromagnetic γ-Mn (space group I4/mmm, not its usual form), bcc Mo (space group Im-3m) and O₂ molecules."]}}, {"method": "revPBE+D3", "program": "dft", "caution": "Some of these results are doubtful; see the notes after them.", "values": {"formation energy": -1.81}, "magnetic_order": "antiferromagnetic", "vCPU_hours": 0.99, "longest_run": "revPBE+D3 single point with band energies (24 atoms, 144 k-points, bands at 164 k-points, spin-polarised): 28 s on 16 vCPUs (AMD EPYC)", "notes_on_the_results": {"notes": ["Its formation energy is from antiferromagnetic γ-Mn (space group I4/mmm, not its usual form), bcc Mo (space group Im-3m) and O₂ molecules."]}}], "meta-GGAs": [{"method": "r²SCAN", "program": "dft", "values": {"formation energy": -2.159, "cohesive energy": 5.53}, "magnetic_order": "antiferromagnetic", "vCPU_hours": 1.1, "H100_GPU_hours": 0.00093, "longest_run": "r²SCAN single point with band energies (24 atoms, 144 k-points, bands at 94 k-points, spin-polarised): 2.1 min on 4 vCPUs (Intel Xeon 6975P-C)", "notes_on_the_results": {"notes": ["Its formation energy is from antiferromagnetic δ-Mn (space group Im-3m, lower in r²SCAN than its usual form), bcc Mo (space group Im-3m) and O₂ molecules."]}}, {"method": "r²SCAN+D3", "program": "dft", "caution": "Some of these results are doubtful; see the notes after them.", "values": {"formation energy": -2.187}, "magnetic_order": "antiferromagnetic", "vCPU_hours": 1.1, "longest_run": "r²SCAN+D3 single point with band energies (24 atoms, 144 k-points, bands at 95 k-points, spin-polarised): 29 s on 16 vCPUs (AMD EPYC)"}, {"method": "r²SCAN+D4", "program": "dft", "values": {"formation energy": -2.209}, "magnetic_order": "antiferromagnetic", "vCPU_hours": 1.8, "longest_run": "r²SCAN+D4 single point with band energies (24 atoms, 144 k-points, bands at 51 k-points, spin-polarised): 2.5 min on 16 vCPUs (Intel Xeon)"}, {"method": "r²SCAN+rVV10", "program": "dft", "values": {"formation energy": -2.203, "cohesive energy": 5.68}, "magnetic_order": "antiferromagnetic", "vCPU_hours": 1.2, "longest_run": "r²SCAN+rVV10 single point with band energies (24 atoms, 144 k-points, bands at 95 k-points, spin-polarised): 33 s on 16 vCPUs (Intel Xeon)", "notes_on_the_results": {"notes": ["Its formation energy is from antiferromagnetic δ-Mn (space group Im-3m, lower in r²SCAN+rVV10 than its usual form), bcc Mo (space group Im-3m) and O₂ molecules."]}}], "functionals with a Hubbard U": [{"method": "PBE+U", "program": "dft", "is_fitted_to_such_measurements": true, "notes": ["The reference energies of O₂, F₂, Cl₂ and each metal with a U, and most values of U, were fitted to measured formation enthalpies, which may have included this crystal's."], "values": {"formation energy": -2.058}, "magnetic_order": "antiferromagnetic", "vCPU_hours": 0.54, "longest_run": "PBE+U single point (12 atoms, 256 k-points, spin-polarised): 48 s on 4 vCPUs (Intel Xeon)"}, {"method": "r²SCAN+U", "program": "dft", "is_fitted_to_such_measurements": true, "notes": ["The reference energies of O₂, F₂, Cl₂ and each metal with a U, and most values of U, were fitted to measured formation enthalpies, which may have included this crystal's."], "values": {"formation energy": -2.068}, "magnetic_order": "antiferromagnetic", "vCPU_hours": 0.65, "H100_GPU_hours": 0.001, "longest_run": "r²SCAN+U single point (12 atoms, 300 k-points, spin-polarised): 98 s on 4 vCPUs (AMD EPYC 7R43)"}], "hybrid functionals": [{"method": "B3LYP", "program": "dft", "values": {"formation energy": -2.173}, "magnetic_order": "antiferromagnetic", "vCPU_hours": 6.5, "H100_GPU_hours": 0.00093, "longest_run": "B3LYP relaxation (24 atoms, 24 k-points, spin-polarised, 8 steps): 13 min on 16 vCPUs (Intel Xeon)"}, {"method": "HSE06", "program": "dft", "values": {"formation energy": -2.002}, "magnetic_order": "antiferromagnetic", "vCPU_hours": 4.5, "H100_GPU_hours": 0.00093, "longest_run": "HSE06 single point (24 atoms, 24 k-points, spin-polarised): 4.3 min on 16 vCPUs (AMD EPYC)"}, {"method": "HSEsol", "program": "dft", "values": {"formation energy": -2.068}, "magnetic_order": "antiferromagnetic", "vCPU_hours": 11, "H100_GPU_hours": 0.00093, "longest_run": "HSEsol relaxation (24 atoms, 24 k-points, spin-polarised, 9 steps): 14 min on 16 vCPUs (AMD EPYC)"}, {"method": "PBE0", "program": "dft", "values": {"formation energy": -2.015}, "magnetic_order": "antiferromagnetic", "vCPU_hours": 4.3, "H100_GPU_hours": 0.00093, "longest_run": "PBE0 single point (24 atoms, 24 k-points, spin-polarised): 3.5 min on 16 vCPUs (AMD EPYC)"}, {"method": "r²SCAN0", "program": "dft", "values": {"formation energy": -2.168}, "magnetic_order": "antiferromagnetic", "vCPU_hours": 4.9, "H100_GPU_hours": 0.00093, "longest_run": "r²SCAN0 relaxation (24 atoms, 24 k-points, spin-polarised, 7 steps): 4.2 min on 16 vCPUs (Intel Xeon)"}, {"method": "r²SCANh", "program": "dft", "values": {"formation energy": -2.168}, "magnetic_order": "antiferromagnetic", "vCPU_hours": 4.3, "H100_GPU_hours": 0.00093, "longest_run": "r²SCANh relaxation (24 atoms, 24 k-points, spin-polarised, 7 steps): 3.8 min on 16 vCPUs (AMD EPYC)"}]}, "notes_on_the_results": {"notes_on_several_methods": [{"methods": ["BLYP", "PBE", "PBEsol", "revPBE", "RPBE"], "note": "Its formation energy is from α-Mn (space group I-43m, taken as ferrimagnetic, unlike the real metal), bcc Mo (space group Im-3m) and O₂ molecules."}, {"methods": ["PBE+D3", "revPBE+D3", "r²SCAN+D3", "HSE06+D3"], "note": "D3's coefficients change steeply with this crystal's size, which may have given it a false cell, energy, modulus or magnetic order."}, {"methods": ["r²SCAN+D3", "r²SCAN+D4", "B3LYP", "HSE06", "HSEsol", "PBE0", "r²SCAN0", "r²SCANh"], "note": "Its formation energy is from antiferromagnetic δ-Mn (space group Im-3m, not its usual form), bcc Mo (space group Im-3m) and O₂ molecules."}]}}